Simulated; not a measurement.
{"formula": "Ca3Ga3SbSi2O14", "space_group": "P321", "property": "electronic permittivity and Born charges", "method": {"name": "HSE06 perturbation theory, with the ions held, on the structure from r²SCAN", "program": "dft", "known_error": "In our tests of HSE06 on 19 crystals without moments, the electronic permittivity was typically 2% from the measured one, and at worst 35% too low."}, "notes": ["Those differ slightly, which adds to the error of any difference between the runs, and can by itself fail a check.", "The indices and the reflectance, at normal incidence, hold well below the gap and above the vibrations, and the polarisability is by Clausius and Mossotti's relation. A single permittivity is a mean over directions, and the single index and the reflectance follow from the mean electronic permittivity. The principal indices are listed lowest first, and the birefringence is their spread.", "Tensors have x along a and y in the plane of a and b, and a Born tensor is that of the atom at its site's listed position, with a row for each direction of the field. An element's sites are numbered in the structure's order.", "The structure's stability wasn't tested in HSE06.", "The values leave out spin–orbit coupling.", "The remaining notes are on the crystal's structure and ground state.", "The gap in r²SCAN is typically 20 to 30% too narrow, by our tests."], "caution": "Some of these results are doubtful; see the notes after them.", "values": {"electronic_permittivity": 3.03, "refractive_index": 1.74, "principal_refractive_indices": [1.731, 1.731, 1.758], "birefringence": 0.028, "reflectance_below_the_gap": 0.073, "electronic_polarisability_Å3_per_formula_unit": 27.3, "electronic_permittivity_tensor": [[2.99, 0, 0], [0, 2.99, 0], [0, 0, 3.09]], "born_charges_e": [{"site": "Ca", "mean": 2.48, "tensor": [[2.69, 0, 0], [0, 2.35, -0.05], [0, -0.08, 2.41]]}, {"site": "Ga", "mean": 2.9, "tensor": [[3.14, 0, 0], [0, 2.61, 0.28], [0, -0.2, 2.95]]}, {"site": "Sb", "mean": 4.34, "tensor": [[3.95, 0, 0], [0, 3.95, 0], [0, 0, 5.11]]}, {"site": "Si", "mean": 3.04, "tensor": [[3.12, 0.07, 0], [-0.07, 3.12, 0], [0, 0, 2.88]]}, {"site": "O1", "mean": -1.79, "tensor": [[-1.62, 0.01, 0], [-0.01, -1.62, 0], [0, 0, -2.12]]}, {"site": "O2", "mean": -1.92, "tensor": [[-1.65, -0.02, 0.34], [0.01, -1.95, 0.35], [0.32, 0.3, -2.15]]}, {"site": "O3", "mean": -1.92, "tensor": [[-2.57, 0.22, -0.09], [0.23, -1.54, -0.14], [-0.08, -0.15, -1.63]]}]}, "structure": {"cell": {"a": 8.099, "c": 4.994}, "sites": [["Ca", "3e", 0.4265, 0, 0], ["Ga", "3f", 0.7467, 0, 0.5], ["Sb", "1a", 0, 0, 0], ["Si", "2d", "1/3", "2/3", 0.4512], ["O", "2d", "1/3", "2/3", 0.7712], ["O", "6g", 0.0857, 0.2256, 0.7661], ["O", "6g", 0.156, 0.68, 0.3128]], "relaxed_in": "r²SCAN", "starting_structure": "a calculated one from the Materials Cloud three-dimensional crystals database, as copied in the data set Massive Atomic Diversity"}, "ground_state": {"method": "r²SCAN", "program": "dft", "energy_above_hull_meV_per_atom": 0, "magnetic_order": "none"}, "notes_on_the_results": {"notes": ["The field's k-mesh was a little too coarse. So HSE06's response is corrected by two thirds of the change that r²SCAN shows from that mesh to a converged one, since HSE06's electronic permittivity changed by about that share in our tests. Uncorrected, the mean electronic permittivity is 3.01."]}, "run_times": {"this_property": ["HSE06 single point (23 atoms, 9 k-points): 11 s on 16 vCPUs (AMD EPYC).", "HSE06 DFPT permittivity and Born charges with their ground state (23 atoms, 9 k-points): 4.9 min on 16 vCPUs (AMD EPYC).", "r²SCAN DFPT permittivity and Born charges with their ground state (23 atoms, 9 k-points): 74 s on 4 vCPUs (AMD EPYC).", "r²SCAN DFPT permittivity and Born charges with their ground state (23 atoms, 36 k-points, 36-point k-mesh for the density and further k-points of its own for the field's response): 16 s on 16 vCPUs (AMD EPYC).", "Together these used 90 vCPU-minutes."]}}